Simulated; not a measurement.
{"formula": "Sr2Ca2Cu3GaO9", "space_group": "Ima2", "property": "magnetic moments under pressure", "method": {"name": "r²SCAN, from cells of slightly less and more volume with the shape and atoms relaxed, at 0 K", "program": "dft", "known_error": "In our tests of r²SCAN on three strongly magnetic metals, the net moment's fall with pressure was within 12% of the measured one in two of them, but three times too small in YFe₂, and in 29 crystals whose d ln m/d ln V was 1 or more, another meta-GGA found no magnetic order in half, and typically differed by a factor of two in the rest."}, "notes": ["The remaining notes are on the crystal's structure and ground state.", "Without a U, r²SCAN can turn an insulating oxide or halide with moments into a metal.", "r²SCAN can give a metal moments that are too large, or that the real one lacks, and can choose the wrong order."], "caution": "The crystal's structure or ground state is in some doubt; see the notes after the results.", "values": {"log_moment_slope_with_log_volume": null, "hydrostatic_bulk_modulus_GPa": 123}, "structure": {"cell": {"a": 29.497, "b": 5.39, "c": 5.332}, "sites": [["Sr", "8c", 0.172, 0.0117, 0], ["Ca", "8c", 0.0556, 0.5011, 0.4988], ["Cu", "4a", 0, 0, 0.4989], ["Cu", "8c", 0.1117, 0.5001, 0.9982], ["Ga", "4b", 0.25, 0.5707, 0.0448], ["O", "4b", 0.25, 0.6112, 0.3973], ["O", "8c", 0.0005, 0.75, 0.2489], ["O", "8c", 0.105, 0.2487, 0.7493], ["O", "8c", 0.1072, 0.75, 0.7481], ["O", "8c", 0.192, 0.0362, 0.4802]], "relaxed_in": "r²SCAN", "starting_structure": "a calculated one from the Materials Project"}, "ground_state": {"method": "r²SCAN", "program": "dft", "energy_above_hull_meV_per_atom": 15, "magnetic_order": "antiferromagnetic", "kind_of_order_is_decided_in_this_method": false}, "notes_on_the_results": {"notes": ["With 2% less and more volume (steps of 0.02 in ln V), and the shape and atoms relaxed, in the same magnetic order, the pressure changes by +2.58 and −2.34 GPa, which is a bulk modulus of 123 GPa. Each 1% of volume changes a by 0.48%, b by 0.27% and c by 0.25%.", "The moments are too weak for a slope, at 0.039 μB per atom. From the squeezed cell to the stretched one, the integral of the spin density's size is 0.036, 0.039 and 0.042 μB per atom.", "The remaining notes are on the crystal's structure and ground state.", "The magnetic order is undecided, since the lowest states are too close to rank with confidence."]}, "run_times": {"this_property": ["r²SCAN relaxation in a fixed cell, 6 runs (34 atoms, 200 k-points, spin-polarised): from 6.1 min (3 steps) to 14 min (5 steps) on 16 vCPUs (Intel Xeon), summing to 54 min."]}}